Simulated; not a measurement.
{"formula": "Ra2PbF6", "space_group": "Immm", "property": "spin–orbit splittings at the band edges", "method": {"name": "r²SCAN with spin–orbit coupling", "program": "dft", "known_error": "In our tests on 11 semiconductors with no atom heavier than tellurium, r²SCAN's split-off energies were typically 5% under the measured ones (in Carrier and Wei, arXiv:cond-mat/0403409), while its gaps are usually too narrow, and its spin splittings have had only one test against measurement (Sakano et al., arXiv:1205.3005)."}, "notes": ["The bands, and so the gap, were made self-consistent with spin–orbit coupling, with no atom moved.", "The crystal has an inversion, which with time reversal keeps every level twofold, so no band's spins are split.", "Coordinates of k are in the reciprocal axes of the conventional cell.", "The remaining notes are on the crystal's structure and ground state.", "Nearly all the compounds of Ra from which the hull is built are copies of like elements' compounds, so a missing competing phase is likelier than usual.", "Without spin–orbit coupling, the gap in r²SCAN of a halide of Tl or Pb is typically about 10% too narrow.", "With spin–orbit coupling a gap in r²SCAN is usually too narrow, so it needn't be nearer the real one than the gap without."], "values": {"r²SCAN_gap_without_the_coupling_eV": 5.28, "r²SCAN_gap_with_the_coupling_eV": 4.87, "valence_top_at": "zone-boundary point k = (0.5, 0.5, 0)", "conduction_bottom_at": "zone-boundary point k = (0, 0.5, 0.5)", "valence_spin_splitting_meV": 0, "valence_spin_splitting_coefficient_α_eV_Å": 0, "conduction_spin_splitting_meV": 0, "conduction_spin_splitting_coefficient_α_eV_Å": 0}, "structure": {"cell": {"a": 4.418, "b": 6.243, "c": 13.159}, "sites": [["Ra", "4i", 0, 0, 0.3358], ["Pb", "2a", 0, 0, 0], ["F", "4h", 0, 0.2696, 0.5], ["F", "8l", 0, 0.2406, 0.159]], "relaxed_in": "r²SCAN", "starting_structure": "a guess, made by putting other elements into another crystal's structure, with its cell estimated from like compounds, by learned potentials and a fit to DFT's volumes"}, "ground_state": {"method": "r²SCAN", "program": "dft", "energy_above_hull_meV_per_atom": 13, "magnetic_order": "none"}, "notes_on_the_results": {"notes": ["Without the coupling, neither edge is a threefold level that lies clear of the other bands, so no split-off energy is given."]}, "run_times": {"this_property": ["r²SCAN+SOC single point with band energies (9 atoms, 48 k-points, with a search for the band edges over many further k-points): 99 s on 16 vCPUs (Intel Xeon)."]}}